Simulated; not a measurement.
{"formula": "Li2CrVO4", "space_group": "C2/m", "property": "magnetic ground state among collinear orders", "method": {"name": "r²SCAN+U (U = 1 eV on Cr and 1 eV on V)", "program": "dft", "known_error": "On oxides and halides with a U in our tests, it told rightly whether a magnet has a net moment or is an antiferromagnet in 158 of 184, missed measured ordered moments by 0.3 μB on average, and gave an order to 10 of 11 that really have none. Its competing phases and elements may have used any of our builds. Put on one zero, their energies agreed within 0.13 meV per atom in nine of ten, but about one magnetic run in fifty ended in another state."}, "notes": ["The moments are spins alone, and a site's is that within a sphere whose radius is about 0.4 of its atom's shortest bond.", "In our tests on oxides, the gap in r²SCAN with a U missed measured ones by 0.5 eV on average, and was about as often too wide as too narrow."], "caution": "Some of these results are doubtful; see the notes after them.", "values": {"magnetic_order": "ferrimagnetic", "kind_of_order_is_decided_in_this_method": false, "net_moment_μB_per_formula_unit": 1.0, "magnetisation_T": 0.16, "site_moments_μB": {"Cr": 2.4, "V": -1.49}, "list_of_orders": [{"order": "the ground state's order (spins opposed in none of the Cr–Cr pairs at 2.92 Å, all of the Cr–V pairs at 2.95 Å, none of the Cr–Cr pairs at 5.06 Å and none of the V–V pairs at 5.14 Å)", "energy_meV_per_magnetic_atom": -39}, {"order": "spins opposed in none of the Cr–Cr pairs at 2.92 Å, all of the Cr–V pairs at 2.95 Å, half of the Cr–Cr pairs at 5.06 Å and none of the V–V pairs at 5.14 Å", "energy_meV_per_magnetic_atom": -39}, {"order": "spins opposed in none of the Cr–Cr pairs at 2.92 Å, all of the Cr–V pairs at 2.95 Å, all of the Cr–Cr pairs at 5.06 Å and none of the V–V pairs at 5.14 Å", "energy_meV_per_magnetic_atom": -39}, {"order": "spins opposed in all of the Cr–Cr pairs at 2.92 Å, half of the Cr–V pairs at 2.95 Å, half of the Cr–Cr pairs at 5.06 Å and all of the V–V pairs at 5.14 Å", "energy_meV_per_magnetic_atom": -31}, {"order": "parallel spins", "energy_meV_per_magnetic_atom": 0}]}, "structure": {"cell": {"a": 9.76, "b": 2.914, "c": 5.042, "beta": 99.41}, "sites": [["Li", "4i", 0.2511, 0, 0.7587], ["Cr", "2a", 0, 0, 0], ["V", "2d", 0, 0.5, 0.5], ["O", "4i", 0.1142, 0, 0.3703], ["O", "4i", 0.3852, 0, 0.1223]], "relaxed_in": "r²SCAN+U (U = 1 eV on Cr and 1 eV on V)", "starting_structure": "a calculated one from the Materials Project"}, "ground_state": {"method": "r²SCAN+U", "program": "dft", "energy_above_hull_meV_per_atom": 2}, "notes_on_the_results": {"notes": ["By their coarse meshes of k-points, the list's energies can be several meV off.", "The magnetic order is undecided, since the lowest states are too close to rank with confidence. One of them has opposed spins and no net moment, and the values are for another. Spins are opposed in all of the Cr–V pairs at 2.91 Å and in none of the Cr–Cr pairs at 2.91 Å.", "This is the lowest state found from 14 collinear starts. The list's distances and energies, per Cr or V atom, are from rougher runs with fewer k-points, on the structure relaxed from parallel spins. With the two compared states relaxed and with the full k-points, this state lies 53 meV per Cr or V atom below parallel spins. The list leaves out further states, from −30 up.", "The electrons with a U may settle in several states, and this is the lowest that a search found in this cell."]}}